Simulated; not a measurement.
{"formula": "C13H15NO", "space_group": "P-1", "property": "spin–orbit splittings at the band edges", "method": {"name": "r²SCAN with spin–orbit coupling", "program": "dft", "known_error": "In our tests on 11 semiconductors with no atom heavier than tellurium, r²SCAN's split-off energies were typically 5% under the measured ones (in Carrier and Wei, arXiv:cond-mat/0403409), while its gaps are usually too narrow, and its spin splittings have had only one test against measurement (Sakano et al., arXiv:1205.3005)."}, "notes": ["The bands, and so the gap, were made self-consistent with spin–orbit coupling, with no atom moved.", "The crystal has an inversion, which with time reversal keeps every level twofold, so no band's spins are split.", "Coordinates of k are in the reciprocal axes of the conventional cell.", "The remaining notes are on the crystal's structure and ground state.", "In a crystal of molecules, the gap in r²SCAN+rVV10 was typically 35 to 45% narrower than by G₀W₀ in our tests."], "structure": {"cell": {"a": 7.894, "b": 8.657, "c": 8.614, "alpha": 69.19, "beta": 76.76, "gamma": 64.59}, "sites": [["C", "2i", 0.0052, 0.2965, 0.4213], ["C", "2i", -0.0018, 0.1927, 0.0421], ["C", "2i", 0.0201, 0.4201, 0.7789], ["C", "2i", 0.0878, 0.6934, 0.1222], ["C", "2i", 0.0908, 0.4134, 0.315], ["C", "2i", 0.1156, 0.1166, 0.5313], ["C", "2i", 0.1901, 0.6451, 0.5794], ["C", "2i", 0.2116, 0.3646, 0.7837], ["C", "2i", 0.2111, 0.1058, 0.0198], ["C", "2i", 0.2883, 0.5528, 0.1182], ["C", "2i", 0.2938, 0.4003, 0.2826], ["C", "2i", 0.2994, 0.4798, 0.681], ["C", "2i", 0.4498, 0.2224, 0.2715], ["H", "2i", 0.0223, 0.052, 0.6132], ["H", "2i", 0.0341, 0.723, 0.8767], ["H", "2i", 0.055, 0.9126, 0.8891], ["H", "2i", 0.0804, 0.7811, 0.1918], ["H", "2i", 0.2134, 0.0285, 0.4576], ["H", "2i", 0.2, 0.1277, 0.6085], ["H", "2i", 0.2597, 0.7331, 0.4975], ["H", "2i", 0.3114, 0.5, 0.0134], ["H", "2i", 0.3191, 0.4356, 0.3833], ["H", "2i", 0.3956, 0.606, 0.1027], ["H", "2i", 0.4251, 0.1747, 0.1804], ["H", "2i", 0.4497, 0.442, 0.6788], ["H", "2i", 0.4154, 0.7613, 0.7676], ["H", "2i", 0.4487, 0.1405, 0.8873], ["H", "2i", 0.4638, 0.1189, 0.3911], ["O", "2i", 0.2988, 0.9606, 0.1173], ["N", "2i", 0.3035, 0.196, 0.8931]], "relaxed_in": "r²SCAN+rVV10", "starting_structure": "a measured one from the Crystallography Open Database"}, "values": {"r²SCAN_gap_without_the_coupling_eV": 3.74, "r²SCAN_gap_with_the_coupling_eV": 3.74, "valence_top_at": "near k = (0.44, 0.17, 0.29)", "conduction_bottom_at": "zone-boundary point k = (0.5, 0.5, 0)", "valence_spin_splitting_meV": 0, "valence_spin_splitting_coefficient_α_eV_Å": 0, "conduction_spin_splitting_meV": 0, "conduction_spin_splitting_coefficient_α_eV_Å": 0}, "ground_state": {"method": "r²SCAN+rVV10", "program": "dft", "energy_above_hull_meV_per_atom": 104, "magnetic_order": "none"}, "notes_on_the_results": {"notes": ["Without the coupling, neither edge is a threefold level that lies clear of the other bands, so no split-off energy is given.", "The remaining notes are on the crystal's structure and ground state.", "Its volume ends 8% smaller than in the measured structure from which it began. The calculation leaves out thermal and zero-point expansion."]}, "run_times": {"this_property": ["r²SCAN single point, 2 runs (60 atoms): 10 s (3×3×3 k-mesh) and 32 s (100 k-points) on 16 vCPUs (Intel Xeon).", "r²SCAN single point with band energies, 3 runs (60 atoms, 3×3×3 k-mesh): from 13 s (bands at 15 k-points) to 29 s (bands at 94 k-points) on 16 vCPUs (Intel Xeon), summing to 67 s.", "r²SCAN+SOC single point with band energies (60 atoms, 3×3×3 k-mesh, with a search for the band edges over many further k-points): 29 s on 16 vCPUs (Intel Xeon).", "Together these used 37 vCPU-minutes."]}}